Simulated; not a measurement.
{"formula": "SrAg2NiCl8", "space_group": "P2/m", "property": "band gap", "method": {"name": "HSE06, without phonons or spin–orbit coupling", "program": "dft", "known_error": "In our tests HSE06 and r²SCAN disagreed on which magnets are half-metals, as on Co₂MnSi and Co₂FeSi, and we have no test of one spin's gap against measurement."}, "notes": ["HSE06 exaggerates a metal's splitting of the spins, and can make a half-metal of one that really has no such gap, or no moments.", "The calculation keeps the crystal's symmetry, so it could miss a gap that needs orbitals or charges to order, or atoms to pair.", "The remaining notes are on the crystal's structure and ground state.", "r²SCAN+U+rVV10 can choose the wrong magnetic order, or give one to a crystal that really has none."], "caution": "The crystal's structure or ground state is in some doubt; see the notes after the results.", "structure": {"cell": {"a": 5.911, "b": 7.952, "c": 6.098, "beta": 88.47}, "sites": [["Ag", "2i", 0, 0.2672, 0], ["Sr", "1g", 0.5, 0, 0.5], ["Ni", "1h", 0.5, 0.5, 0.5], ["Cl", "2m", 0.2198, 0, 0.1348], ["Cl", "2n", 0.2487, 0.5, 0.1846], ["Cl", "4o", 0.267, 0.2895, 0.6637]], "relaxed_in": "r²SCAN+U+rVV10 (U = 2.4 eV on Ni)", "starting_structure": "a calculated one from the Alexandria database"}, "values": {"band_gap_eV": 0.0, "gap_of_one_spin_eV": 3.63, "sizes_of_the_largest_moments_within_atomic_spheres_μB": {"Ni": 1.61, "Ag": 0.33, "Cl": 0.17}}, "ground_state": {"method": "r²SCAN+U+rVV10", "program": "dft", "energy_above_hull_meV_per_atom": 102, "band_gap_eV": 0.0, "magnetic_order": "ferrimagnetic"}, "notes_on_the_results": {"notes": ["It is a half-metal in HSE06: the spin of the negative moments has a gap of 3.63 eV, with the Fermi level about 0.7 eV above the gap's lower edge.", "In r²SCAN+U+rVV10 it is a half-metal too.", "The remaining notes are on the crystal's structure and ground state.", "The crystal's strongest bonds, judged by their lengths, formed layers before its relaxation, and now form a three-dimensional network.", "The crystal comes out as a metal with its U, which suits insulators: a U favours moments, and an order of charges or orbitals that would open a gap can be missed."]}, "run_times": {"this_property": ["HSE06 single point with band energies (12 atoms, 60 k-points, bands at 16 k-points, spin-polarised): 1.9 min on 16 vCPUs (Intel Xeon).", "HSE06 single point with band energies (12 atoms, 60 k-points, bands at 16 k-points, spin-polarised): 78 s on 32 vCPUs (Intel Xeon).", "PBEsol+U single point, 2 runs (12 atoms, 8 k-points, spin-polarised): 14 to 15 s each on 4 vCPUs (Intel Xeon).", "PBEsol+U search for the lowest filling of the orbitals (12 atoms, 8 k-points, spin-polarised, light settings): 19 s on 4 vCPUs (Intel Xeon).", "Together these used 75 vCPU-minutes."]}}